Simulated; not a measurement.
{"formula": "Y4Ga2N", "space_group": "I4/mmm", "property": "electric field gradients and quadrupole couplings", "method": {"name": "r²SCAN", "program": "dft", "known_error": "In our tests on 74 crystals, 83 quadrupole couplings of various elements lay typically 10% from the measured ones, and within 25% four times in five, though small ones can be far off."}, "notes": ["The gradients are for atoms at rest. Vzz is the tensor's principal value of largest size. A coupling is the size of eQVzz/h, for the isotope's tabulated quadrupole moment Q (Stone, IAEA, INDC(NDS)-0833, 2021). A site's number counts its element's sites in the structure's order."], "caution": "Some of these results are doubtful; see the notes after them.", "structure": {"cell": {"a": 4.64, "c": 15.15}, "sites": [["Y", "4c", 0, 0.5, 0], ["Y", "4e", 0, 0, 0.1705], ["Ga", "4e", 0, 0, 0.3662], ["N", "2a", 0, 0, 0]], "relaxed_in": "r²SCAN", "starting_structure": "a calculated one from the Alexandria database"}, "values": {"sites": {"Y1": {"Vzz_1e21_V_per_m2": -18.3, "asymmetry": 0.14}, "Y2": {"Vzz_1e21_V_per_m2": -4.68, "asymmetry": 0.0}, "Ga": {"Vzz_1e21_V_per_m2": 0.16, "asymmetry": 0.0, "Vzz_axis": "along c (towards a neighbouring Y)", "isotope": "69Ga", "quadrupole_coupling_size_MHz": 0.679, "highest_NQR_line_MHz": 0.339}, "N": {"Vzz_1e21_V_per_m2": 3.75, "asymmetry": 0.0, "isotope": "14N", "quadrupole_coupling_size_MHz": 1.85, "highest_NQR_line_MHz": 1.39}}}, "ground_state": {"method": "r²SCAN", "program": "dft", "energy_above_hull_meV_per_atom": 83, "magnetic_order": "none"}, "notes_on_the_results": {"notes": ["By Löwdin's projections, Ga's p orbital along the axis of Vzz holds 0.89 electrons, and the two across it 0.93 each on average. These counts move charge from anions to cations, so they compare only between sites with like neighbours, and to about 0.03 electron. In our tests an imbalance of under 0.2 electron followed the gradient poorly.", "At Y1, Y2 and N, a coarser mesh of k-points may change the gradient by up to a quarter, or by 0.04 × 10²¹ V/m² where it is small."]}, "run_times": {"this_property": ["r²SCAN single point with electric field gradients (7 atoms, 2,700 k-points): 14 s on 16 vCPUs (AMD EPYC).", "r²SCAN single point with electric field gradients (7 atoms, 1,125 k-points): 24 s on 4 vCPUs (AMD EPYC).", "r²SCAN single point (7 atoms, 576 k-points): 23 s on 4 vCPUs (AMD EPYC).", "Together these used 6.9 vCPU-minutes."]}}